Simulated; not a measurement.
{"formula": "RbKIrF6", "space_group": "P312", "property": "altermagnetism and spin splitting", "method": {"name": "r²SCAN", "program": "dft", "known_error": "Its classing of a given order agreed with a second analysis for all 137 antiferromagnets in our tests, so it is as sure as the calculated order and structure."}, "notes": ["These values belong to the calculated collinear order, which may well not be the real one, and another order would have others.", "The values leave out spin–orbit coupling.", "The remaining notes are on the crystal's structure and ground state.", "With spin–orbit coupling a gap in r²SCAN is usually too narrow, so it needn't be nearer the real one than the gap without.", "The magnetic orders were compared without spin–orbit coupling, which is strong on Ir, and can change which is lowest.", "r²SCAN can choose the wrong magnetic order, or give one to a crystal that really has none."], "caution": "The crystal's structure or ground state is in some doubt; see the notes after the results.", "structure": {"cell": {"a": 6.235, "c": 5.413}, "sites": [["Rb", "1a", 0, 0, 0], ["K", "1d", "1/3", "2/3", 0.5], ["Ir", "1f", "2/3", "1/3", 0.5], ["F", "6l", 0.4092, 0.0769, 0.7053]], "relaxed_in": "r²SCAN", "starting_structure": "a calculated one from the Alexandria database"}, "values": {"is_altermagnet": false, "largest_spin_moment_within_a_sphere_μB": 0.53}, "ground_state": {"method": "r²SCAN", "program": "dft", "energy_above_hull_meV_per_atom": 57, "magnetic_order": "antiferromagnetic", "kind_of_order_is_decided_in_this_method": false}, "notes_on_the_results": {"notes": ["In the calculated order, spins are opposed in all of the Ir–Ir pairs at 5.41 Å and in 2/3 at 6.23 Å. The real crystal's pattern can be another.", "It isn't an altermagnet, since a translation takes one spin's atoms to the other's, which makes the two spins' bands the same at every k-point. None of the orders that were searched is one.", "The remaining notes are on the crystal's structure and ground state.", "The magnetic order is undecided, since the lowest states are too close to rank with confidence.", "The gap depends on the order: in r²SCAN and on the same k-points, another state, with a net moment of 1.0 μB per formula unit, has a gap that is 0.08 eV narrower.", "Without a U, the gap in r²SCAN of a compound with moments on an open d shell can be several times too narrow.", "Spin–orbit coupling takes the ground state's largest spin moment from 0.53 to 0.30 μB."]}}